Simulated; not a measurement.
{"formula": "SrClF", "space_group": "P4/nmm", "property": "the elastic constants, and the bulk, shear and Young's moduli", "method": {"name": "small strains, starting from the crystal as relaxed in vdW-DF2", "program": "VASP 6.6.1", "run_in": "vdW-DF2", "as_run": ["VASP strained the relaxed crystal, in vdW-DF2."], "in_general": "The cell is strained slightly along each independent direction, its atoms are relaxed, and the elastic constants are read from the stresses, in the ground state's own method and magnetic order. The moduli are Hill's means for a dense polycrystal at 0 K. They say how a perfect crystal gives at first, and nothing of when it yields or breaks. Our DFT code, VASP or ABINIT gives the forces and stresses, and our own scripts fit the constants to them. Outside our DFT code they also relax the atoms, and they correct VASP's stress for its cutoff."}, "notes": ["VASP strained the relaxed crystal, in vdW-DF2."], "structure": {"origin_choice": 2, "cell": {"a": 4.209, "c": 7.117}, "sites": [["Sr", "2c", 0.25, 0.25, 0.2011], ["Cl", "2c", 0.25, 0.25, 0.6434], ["F", "2a", 0.75, 0.25, 0]], "relaxed_in": "vdW-DF2", "starting_structure": "a measured one from the Crystallography Open Database"}, "values": {"bulk_modulus_in_GPa": 50, "shear_modulus_in_GPa": 24, "Young's_modulus_in_GPa": 63}, "notes_on_the_results": {"notes": ["Elastic constants in GPa (atoms relaxed under strains of about 1%, x along a and y in the plane of a and b): C₁₁ = 85.4, C₁₂ = 26.9, C₁₃ = 39.1, C₃₃ = 71.7, C₄₄ = 25.6, C₆₆ = 27.7.", "A polycrystal, by Hill's mean: bulk modulus 50.3 GPa, shear modulus 24.4 GPa, Young's modulus 63.1 GPa, Poisson's ratio 0.29."]}, "run_times": {"this_calculation": ["The learned potential PET-OMat, finite-difference Hessian to precondition DFT's relaxation, 4 runs (6 atoms): 6 s each on 4 vCPUs (AMD EPYC), summing to 24 s.", "VASP, vdW-DF2 relaxation in a fixed cell for the elastic constants, 4 runs (6 atoms, 150 k-points): from 86 s to 2.7 min (both of those: 3 steps) on 16 vCPUs, summing to 7.9 min.", "Together these used 2.1 vCPU-hours."]}}